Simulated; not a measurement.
{"fragment": "Ni(tmeda)", "formula": "NiC6H16N2", "abbreviations": {"tmeda": "tetramethylethylenediamine, C6H16N2"}, "face": "NiSi(010)", "about": "Part of a network of reactions for the thermal atomic layer deposition of NiSi on itself. The slab was cut from the crystal at rev-vdW-DF2's lattice (a = 5.156, b = 3.364, c = 5.600 Å), and is 6.7 Å thick, with its lowest 40% of atoms held and Ni and Si outermost. In rev-vdW-DF2 its surface energy is 16% above that of the lowest face that was tried, (111), at chemical potentials midway between those of the film's equilibria with its two neighbouring solids. In rev-vdW-DF2's tests of this slab with Cl, CO and an adatom, a finer k-mesh than the energies' moved an energy of adsorption by up to 0.01 eV (0.9%), a wider cell (where the site was the same) by 0.05 eV (3.9%), and more held layers by 0.03 eV (2.3%), where the percentages are of those energies' mean size. Large adsorbates in the wide cell also shift the top atoms sideways, by up to 0.5 Å, which those tests don't cover. ", "method": "Plane-wave PAW DFT. rev-vdW-DF2 made the structures and vibrations, from starts that learned potentials proposed, and r²SCAN+rVV10, optB88-vdW and RPBE are single points on those structures. optB88-vdW is close kin to rev-vdW-DF2, so their agreement shows little, and RPBE has no dispersion, so it binds large fragments too weakly. A star marks what is adsorbed. Each fragment is alone in its cell on a clean face, where a film that grows is crowded and rough. Energies are electronic, with no zero-point energy unless they say so. The slab is Ni40Si40, with its lowest 32 atoms held, in a cell of 1.16 nm² by 25 Å, with a dipole correction. Its k-mesh is 2×2 shifted for structures and 3×3 shifted for energies, which are extrapolated from a Gaussian smearing of 0.2 eV. Each energy had a search for lower electronic states. rev-vdW-DF2's also tested for a magnet, and the other methods have spin only where it found one. Free molecules and solids were relaxed in rev-vdW-DF2 too, in cells and meshes of their own, and each method has one cutoff for them and the slab. Atoms count as bonded within 1.22 times the sum of their covalent radii plus 0.1 Å, and hollows of different stacking aren't told apart. Wavenumbers are with the slab held still, so by the reduced mass the stretch of a bond to one of its atoms is too low, by up to about half where that atom is much the lighter.", "search": "The learned potential PET-MAD relaxed 112 starts, which were made by docking it at random sites. It then tried 96 changes to the lowest. Another learned potential relaxed 144 more starts. DFT relaxed 7 of the proposed structures. Its state came from none of those searches' starts, but from a second search or a saddle's descent.", "known_errors": ["Against 9 binding energies of H, O and small molecules on Ru, Rh and Ir, derived from measurements, the mean absolute error was 0.33 eV (29% of the mean size) in rev-vdW-DF2, 0.49 (43%) in r²SCAN+rVV10, 0.33 (29%) in optB88-vdW and 0.29 (25%) in RPBE. In rev-vdW-DF2, all of them were too strong. RPBE's error is mostly that of NH₃ and two alkanes, which it binds too weakly or not at all. In rev-vdW-DF2, 7 differences between them of over 0.2 eV (0.61 on average) were 25% off, and 100% had the right sign. So rev-vdW-DF2 missed our pass mark (0.2 eV and 25%, with differences under 50% off and 85% right in sign). Trends between faces are barely tested. No measured case had a halogen, a precursor or a large ligand, or was on Mo or a compound.", "In all 26 whole reactions that were checked against tabulated enthalpies (of metal halides, carbonyls and RuO₄), all four methods put the way from the gaseous precursor to the film too far uphill, by a mean 1.6 to 1.9 eV a molecule (47% to 57% of the mean size). Their spread doesn't show this error, and how it's shared among the steps is unknown.", "A random 75 early fragments were searched again, about three times as hard and from another seed. In rev-vdW-DF2 that found a state over 0.1 eV lower (3% of a mean formation energy) in 6 of them, by at most 0.8 eV. The larger ones among them had had about 50 to 65 starts on PET-MAD, where later ones have 112."], "formation_energy_eV": {"reaction": "Ni(solid) + 6 CH4(g) + 2 NH3(g) → Ni(tmeda)* + 7 H2(g)", "rev-vdW-DF2": 3.47, "r²SCAN+rVV10": 3.84, "optB88-vdW": 3.41, "RPBE": 6.68, "range": "3.27 eV, 75% of their mean size (0.43 eV without RPBE)", "signs": "agree"}, "in_rev-vdW-DF2": {"bonded": "Ni to 3 Ni and 3 Si; N to 1 Si", "bonds_to_the_slab_Å": {"Ni1–Si(s)": [2.19, 2.21, 2.49], "Ni1–Ni(s)": [2.49, 2.61, 2.61], "N17–Si(s)": [2.18]}, "own_bonds_Å": {"Ni1–N6": 2.08, "C2–N6": 1.49, "N6–C7": 1.48, "N6–C11": 1.49, "C11–C14": 1.53, "C14–N17": 1.5, "N17–C18": 1.49, "N17–C22": 1.48}, "bader_charge_e": -0.11, "bader_charges_e": {"Ni1": -0.15, "C2": 0.28, "N6": -0.91, "C7": 0.29, "C11": 0.28, "C14": 0.26, "N17": -1.05, "C18": 0.27, "C22": 0.27}, "work_function_eV": {"clean": 5.01, "with_it": 3.18}, "d_band_centre_of_the_bonded_atoms_when_clean_eV": -1.94, "largest_move_of_a_slab_atom_Å": 0.35, "wavenumbers_cm-1": "64 77 86 123 138 149 175 197 207 214 243 251 266 285 304 315 325 343 344 433 447 453 481 512 764 793 849 954 963 995 1004 1030 1053 1077 1089 1121 1137 1165 1167 1209 1218 1266 1300 1332 1373 1382 1392 1397 1404 1410 1414 1422 1424 1429 1431 1438 1445 1451 1455 2812 2864 2877 2883 2898 2912 2926 2942 2975 2982 2996 3007 3010 3017 3035 3048", "poses_and_their_eV_above_it_on_the_structures_mesh": [["Ni to 3 Ni and 3 Si; N to 1 Si", 0.0], ["Ni to 4 Ni and 3 Si; N to 1 Si", 0.12], ["Ni to 3 Ni and 4 Si; N to 1 Ni", 0.25], ["Ni to 2 Si", 0.32], ["Ni to 1 Ni and 2 Si", 0.32]], "structure_Å": "Ni1 0.00 0.00 0.61; C2 -0.81 -1.35 3.09; H3 -0.69 -1.56 4.17; H4 -0.73 -2.28 2.53; H5 -1.80 -0.91 2.91; N6 0.24 -0.40 2.64; C7 0.10 0.85 3.44; H8 0.22 0.63 4.52; H9 0.85 1.59 3.12; H10 -0.89 1.27 3.26; C11 1.55 -1.06 2.91; H12 1.60 -1.91 2.21; H13 1.52 -1.48 3.94; C14 2.77 -0.16 2.77; H15 2.55 0.69 2.09; H16 3.07 0.26 3.75; N17 3.98 -0.85 2.19; C18 4.13 -2.23 2.71; H19 4.04 -2.24 3.81; H20 5.12 -2.60 2.43; H21 3.38 -2.90 2.26; C22 5.19 -0.08 2.61; H23 5.06 0.98 2.35; H24 5.33 -0.18 3.70; H25 6.07 -0.47 2.08; Si(s) 1.03 -0.02 -1.66; Ni(s) -1.11 0.90 -1.58; Si(s) 0.12 2.14 0.09; Si(s) -1.95 -0.76 -0.05; Ni(s) 1.67 -1.65 -0.21; Ni(s) 2.28 1.03 -0.15; Si(s) 3.72 -0.75 0.03"}, "run_times": ["a search for a fragment's poses with the learned potential PET-MAD (105 atoms): 731 s on 16 vCPUs (AMD EPYC).", "relaxations with a learned potential, and not DFT (105 atoms): 27 s on one shared H100.", "rev-vdW-DF2 relaxation of a slab, 8 runs (80 to 105 atoms): 40 to 1,021 s each on 16 vCPUs (AMD EPYC, Intel Xeon).", "rev-vdW-DF2 single point on a slab, with a search for lower electronic states, 3 runs (80 to 105 atoms): 38 to 545 s each on 16 vCPUs (AMD EPYC, Intel Xeon).", "r²SCAN+rVV10 single point on a slab, with a search for lower electronic states, 2 runs (80 to 105 atoms): 174 to 477 s each on 16 vCPUs (AMD EPYC, Intel Xeon).", "optB88-vdW single point on a slab, with a search for lower electronic states, 2 runs (80 to 105 atoms): 35 to 66 s each on 16 vCPUs (AMD EPYC).", "RPBE single point on a slab, with a search for lower electronic states, 2 runs (80 to 105 atoms): 28 to 79 s each on 16 vCPUs (AMD EPYC).", "rev-vdW-DF2 force constants of an adsorbate by finite differences in the DFT code, 5 runs (105 atoms): 504 to 905 s each on 16 vCPUs (AMD EPYC, Intel Xeon)."]}